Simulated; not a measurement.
{"formula": "Ba2NiAuN", "space_group": "P4/mmm", "property": "Bader charges", "method": {"name": "r²SCAN, with Bader's analysis of the density", "program": "our DFT code", "known_error": "In our tests on over 100 crystals, our DFT code's and VASP's mean charges of an element differed by 0.01 e in the median, and by about 0.3 e at most, in perchlorates, where our DFT code's match a calculation with all the electrons."}, "notes": ["A Bader charge is not an oxidation state: in a salt it's usually smaller, and in an alloy it also counts how the atoms share the space.", "Our own script averages the atoms' charges, and gives any maximum of the density on a bond between two like atoms of a non-metal or metalloid to those atoms.", "Electrons between the atoms, as in an electride, count as an atom's unless the density has a maximum there.", "The values leave out spin–orbit coupling."], "structure": {"cell": {"a": 5.756, "c": 3.569}, "sites": [["Ba", "2e", 0, 0.5, 0.5], ["Ni", "1a", 0, 0, 0], ["Au", "1c", 0.5, 0.5, 0], ["N", "1b", 0, 0, 0.5]], "relaxed_in": "r²SCAN", "starting_structure": "a calculated one from the Alexandria database"}, "values": {"mean_charges_e": {"Ba": 1.24, "Ni": 0.04, "Au": -1.1, "N": -1.42}, "mean_basin_volumes_Å3": {"Ba": 25.6, "Ni": 19.1, "Au": 33.5, "N": 14.4}}, "ground_state": {"method": "r²SCAN", "program": "our DFT code", "energy_above_hull_meV_per_atom": 32, "magnetic_order": "none"}, "run_times": {"this_property": ["Our DFT code, r²SCAN single point with Bader charges (5 atoms, 720 k-points): 34 s on 4 vCPUs (Intel Xeon)."]}}